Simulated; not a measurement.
{"formula": "Na3GdMn3O3(AsO4)3", "space_group": "P6_3/m", "property": "magnetic ground state among collinear orders", "method": {"name": "r²SCAN+U (U = 1.7 eV on Mn)", "program": "dft", "known_error": "On oxides and halides with a U in our tests, it told rightly whether a magnet has a net moment or is an antiferromagnet in 158 of 184, missed measured ordered moments by 0.3 μB on average, and gave an order to 10 of 11 that really have none. Its competing phases and elements may have used any of our builds. Put on one zero, their energies agreed within 0.13 meV per atom in nine of ten, but about one magnetic run in fifty ended in another state."}, "notes": ["The moments are spins alone, and a site's is that within a sphere whose radius is about 0.4 of its atom's shortest bond.", "A label such as O1 counts that element's sites, in the structure's order.", "In our tests on oxides, the gap in r²SCAN with a U missed measured ones by 0.5 eV on average, and was about as often too wide as too narrow."], "caution": "Some of these results are doubtful; see the notes after them.", "structure": {"cell": {"a": 11.101, "c": 5.994}, "sites": [["Na", "6h", 0.1031, 0.2635, 0.25], ["Gd", "2c", "1/3", "2/3", 0.25], ["Mn", "6g", 0.5, 0, 0], ["As", "6h", 0.3999, 0.2134, 0.25], ["O", "6h", 0.0876, 0.614, 0.25], ["O", "6h", 0.23, 0.1536, 0.25], ["O", "6h", 0.416, 0.0698, 0.25], ["O", "12i", 0.1764, 0.4847, 0.5196]], "relaxed_in": "r²SCAN+U (U = 1.7 eV on Mn)", "starting_structure": "a measured one from the Crystallography Open Database"}, "values": {"magnetic_order": "ferromagnetic", "kind_of_order_is_decided_in_this_method": true, "net_moment_μB_per_formula_unit": 19.0, "magnetisation_T": 0.69, "site_moments_μB": {"Gd": 6.93, "Mn": 3.34, "O1": -0.04, "O3": 0.06}, "list_of_orders": [{"order": "parallel spins", "energy_meV_per_magnetic_atom": 0}, {"order": "spins opposed in none of the Mn–Mn pairs at 3.00 Å, none at 5.55 Å, all of the Gd–Gd pairs at 7.08 Å and half of the Gd–Mn pairs at 3.54 Å", "energy_meV_per_magnetic_atom": 1.1}, {"order": "spins opposed in none of the Mn–Mn pairs at 3.00 Å, 2/3 at 5.55 Å, 2/3 of the Gd–Gd pairs at 7.08 Å and 1/3 of the Gd–Mn pairs at 3.54 Å", "energy_meV_per_magnetic_atom": 1.6}, {"order": "Gd opposed to Mn (spins opposed in none of the Mn–Mn pairs at 3.00 Å, none at 5.55 Å, none of the Gd–Gd pairs at 7.08 Å and all of the Gd–Mn pairs at 3.54 Å)", "energy_meV_per_magnetic_atom": 2.2}, {"order": "spins opposed in all of the Mn–Mn pairs at 3.00 Å, 2/3 at 5.55 Å, all of the Gd–Gd pairs at 7.08 Å and half of the Gd–Mn pairs at 3.54 Å", "energy_meV_per_magnetic_atom": 26}]}, "ground_state": {"method": "r²SCAN+U", "program": "dft", "energy_above_hull_meV_per_atom": 0}, "notes_on_the_results": {"notes": ["By their coarse meshes of k-points, the list's energies can be several meV off.", "This is the lowest state found from 25 collinear starts. The list's distances and energies, per Gd or Mn atom, are from rougher runs with fewer k-points, on the structure relaxed from parallel spins. With the full k-points, and relaxed only where that promised a gain, the best other state lies 1.1 meV per Gd or Mn atom higher. The list leaves out further states, from +1.6 up.", "The electrons with a U may settle in several states, and this is the lowest that a search found in this cell."]}}